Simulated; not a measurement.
{"material": "amorphous SiO₂/largely crystalline HfO₂ with an oxide layer of 75% Li and 25% Ca", "family": "dipole layers between amorphous silica and largely crystalline hafnia", "design": {"dopant": "Li", "codopant": "Ca", "share": 25}, "added_cations_1e14_per_cm2": {"Ca": 1.81, "Li": 5.44}, "method": "Learned potentials made this structure. NEP89 quenched the two films, and PET-MAD relaxed them, and then, with every mass set to 25 u, melted the middle of the stack at 5000 K, held it at 3200 K for 4.5 ps, cooled it to 1400 K in 9 ps and then to 100 K, and relaxed it. r²SCAN at 500 eV (PAW, Γ point, dipole correction) then relaxed it for up to 12 steps, towards 0.12 eV/Å. Atoms tagged 0 stayed where the potentials put them, and those tagged 2 moved as one body. The undoped stacks' and crystalline oxides' values were calculated beforehand in the DFT code, with the same PAW files. A threshold shift is the vacuum step of a blank, which is the same stack with a layer of HfO₂, less this stack's.", "check_against_measurements": "This method missed its check: for six elements, differences between mean shifts were 0.32 V off, where 0.25 was allowed and predicting no change gives 0.44. That supports a large change's direction, and not its size. The other quantities are unchecked. No measured shift was compared for Ca. No measured shift was compared for Li.", "limits": "There is no silicon channel, gate metal or fixed charge, and the layer was put at the interface by hand. The potentials have no explicit long-range electrostatics. PET-MAD's energies favour large dipoles more than r²SCAN's do, so it probably exaggerates differences between layers. The slab's free faces can set its gap. The melt's height is fixed by an assumed volume for each oxide, which the added thickness mostly repeats.", "note": "This is one small glass. Its step scatters from glass to glass by 0.6 to 1.2 V, depending on the layer, so only the mean of many is a prediction. A state's shares are as the DFT code divides it among the atoms, and another division would give other shares.", "zero_of_the_shifts": "The blank only adds HfO₂ to HfO₂, which should shift nothing, yet its vacuum step lies 0.26 ± 0.05 V from that of the stack with no layer, for an unknown cause. So the zero of these shifts is unsure by about that much, and those from the blank were mostly more negative than the measured ones.", "threshold_shift_of_all_cells_V": {"mean": -0.872, "standard_error": 0.086, "cells": 127, "mean_from_the_stack_with_no_layer": -0.613}, "r2SCAN": {"vacuum_step_hafnia_less_silica_eV": -1.146, "slab_gap_eV": 3.963, "highest_filled_state_shares": {"O": 0.93, "Si": 0.04, "Hf": 0.0, "Ca": 0.0, "Li": 0.02}, "lowest_empty_state_shares": {"O": 0.47, "Si": 0.01, "Hf": 0.46, "Ca": 0.04, "Li": 0.02}, "threshold_shift_V": 0.092, "largest_force_left_eV_per_angstrom": 0.085, "dopants": {"Ca": {"effective_coordination_number": 3.96, "oxygen_bond_angstrom": 2.36, "share_of_its_oxygens_on_Si": 0.5, "share_of_its_oxygens_on_Hf": 0.8}, "Li": {"effective_coordination_number": 3.38, "oxygen_bond_angstrom": 1.996, "share_of_its_oxygens_on_Si": 0.56, "share_of_its_oxygens_on_Hf": 0.61}}, "Si_O_Si_bridges": 44, "oxygens_on_one_Si": 10, "O_O_bonds": 0}, "structure_from_the_learned_potentials": {"cell_angstrom": [10.5, 10.5, 28.0], "elements": "O Si O O O Si Si Si Si O O Si O O Si O O Si O O O Si O O O O O Si Si Si O O O O O Si O Si O Si O O O Si Si O O O Si Si O O Si O Si O O O O O O Si O O Si O O O O O O Si Hf O O Hf O Hf O Hf O O Hf O Hf O O O O O Hf Hf Hf O O Hf O O O Hf O Hf O Hf O O O O Hf Hf Hf Hf O Hf O O O Hf O O O O O Hf O Hf O O O O Hf O O O O Hf O O O O O Hf O O Ca O O Ca O Li Li O Li O Li Li Li", "tags": "0001011010000111101011011110001101000101110000011001111010000110010101112222112111222211111122212211222211112211122221122121221111122111212222111111111111111", "positions_angstrom": [[9.705, 2.914, 5.496], [5.353, 4.503, 6.907], [2.316, 9.972, 6.02], [4.754, 4.425, 10.848], [0.91, 6.389, 7.836], [10.495, 6.854, 11.227], [6.238, 0.28, 11.573], [0.956, 6.766, 6.237], [10.237, 9.459, 13.835], [6.154, 0.969, 8.102], [7.594, 1.298, 5.934], [10.492, 2.656, 8.646], [0.578, 3.699, 7.551], [7.862, 8.572, 10.5], [3.54, 3.575, 10.029], [1.406, 6.911, 10.375], [1.961, 10.311, 10.762], [9.18, 1.547, 6.272], [5.346, 10.177, 10.322], [6.654, 5.392, 6.527], [0.204, 5.819, 12.446], [2.229, 10.378, 12.384], [1.204, 1.643, 9.024], [2.041, 1.363, 13.097], [5.202, 0.211, 14.962], [5.589, 1.622, 12.098], [7.033, 3.806, 11.061], [7.882, 5.614, 7.533], [3.874, 9.891, 6.557], [2.011, 6.292, 9.022], [10.092, 8.362, 11.525], [6.523, 6.312, 10.269], [5.508, 2.968, 6.39], [10.298, 0.057, 15.054], [10.183, 0.298, 5.923], [0.75, 9.684, 6.486], [4.953, 0.424, 5.854], [7.916, 7.112, 9.816], [9.308, 1.839, 7.871], [2.524, 2.925, 12.836], [9.93, 10.486, 10.136], [2.555, 3.098, 11.257], [0.666, 5.363, 5.414], [6.073, 1.426, 6.536], [3.725, 6.947, 6.719], [9.153, 5.271, 6.688], [5.13, 4.514, 8.528], [2.528, 4.707, 9.336], [10.46, 4.571, 13.492], [10.303, 4.247, 6.229], [4.221, 5.457, 6.262], [9.811, 3.111, 9.982], [0.912, 0.117, 9.498], [7.765, 0.485, 11.081], [6.294, 4.644, 9.831], [3.804, 10.355, 8.121], [1.448, 3.847, 13.679], [2.442, 7.147, 5.783], [4.506, 8.368, 6.482], [0.769, 9.697, 8.119], [0.193, 8.203, 6.02], [4.97, 9.626, 13.819], [6.192, 9.568, 12.69], [7.91, 7.113, 8.183], [4.909, 0.551, 9.071], [9.207, 10.199, 12.787], [7.689, 4.542, 8.754], [4.196, 2.096, 9.48], [3.37, 6.848, 8.316], [1.251, 9.435, 13.238], [9.209, 6.263, 10.378], [8.989, 9.662, 11.193], [0.884, 6.46, 22.148], [0.876, 2.458, 20.579], [0.884, 4.983, 20.764], [4.382, 1.206, 22.16], [6.811, 2.765, 14.277], [6.147, 1.766, 15.903], [2.634, 5.31, 22.58], [0.982, 8.332, 18.372], [2.595, 3.566, 18.843], [9.333, 3.565, 13.012], [6.132, 3.869, 21.054], [6.134, 0.058, 22.586], [0.88, 1.203, 22.159], [7.88, 10.237, 20.765], [5.94, 1.288, 18.102], [4.57, 2.942, 16.462], [1.38, 2.418, 16.562], [10.092, 5.138, 14.974], [5.654, 6.55, 15.441], [4.408, 2.644, 18.45], [7.883, 6.459, 22.15], [4.379, 7.707, 20.572], [0.882, 10.238, 20.758], [7.643, 4.948, 18.036], [2.631, 2.5, 22.534], [7.877, 2.459, 20.574], [7.505, 3.302, 16.831], [9.556, 10.332, 16.908], [6.135, 7.749, 22.528], [7.882, 1.208, 22.158], [4.383, 10.234, 20.771], [2.632, 3.868, 21.058], [9.744, 1.251, 18.415], [6.189, 3.721, 18.991], [3.191, 1.027, 18.512], [8.554, 8.615, 16.584], [6.132, 9.121, 21.055], [9.631, 9.124, 21.044], [5.781, 3.552, 12.752], [1.358, 1.775, 18.372], [5.907, 8.014, 16.823], [4.383, 6.454, 22.155], [2.626, 7.752, 22.525], [9.625, 2.504, 22.536], [7.878, 7.709, 20.565], [9.523, 6.83, 15.934], [9.088, 3.801, 18.869], [9.633, 5.314, 22.578], [4.382, 4.983, 20.765], [8.977, 6.469, 18.002], [9.633, 7.754, 22.515], [4.689, 7.401, 18.328], [4.379, 2.455, 20.575], [2.631, 9.12, 21.05], [0.782, 7.199, 16.828], [1.029, 10.139, 17.567], [9.516, 9.019, 18.898], [7.882, 0.847, 16.618], [7.683, 8.034, 18.349], [9.634, 0.06, 22.576], [6.132, 5.308, 22.578], [6.381, 6.386, 18.77], [4.914, 8.046, 14.215], [7.912, 2.084, 18.444], [2.628, 0.057, 22.579], [2.924, 8.478, 18.773], [7.882, 4.986, 20.762], [0.884, 7.708, 20.561], [6.129, 2.5, 22.529], [9.63, 3.871, 21.059], [7.491, 5.849, 15.984], [9.791, 8.007, 14.339], [5.337, 7.126, 12.087], [3.9, 3.322, 13.56], [4.227, 6.037, 16.739], [2.674, 4.132, 15.968], [3.706, 9.852, 12.785], [8.778, 1.759, 12.929], [8.94, 4.158, 11.113], [5.978, 9.012, 19.014], [8.346, 1.88, 9.782], [5.768, 5.521, 13.574], [4.681, 10.4, 18.694], [8.134, 4.019, 15.039], [1.293, 1.236, 15.125]]}, "structure_after_r2SCAN": {"cell_angstrom": [10.5, 10.5, 28.0], "elements": "O Si O O O Si Si Si Si O O Si O O Si O O Si O O O Si O O O O O Si Si Si O O O O O Si O Si O Si O O O Si Si O O O Si Si O O Si O Si O O O O O O Si O O Si O O O O O O Si Hf O O Hf O Hf O Hf O O Hf O Hf O O O O O Hf Hf Hf O O Hf O O O Hf O Hf O Hf O O O O Hf Hf Hf Hf O Hf O O O Hf O O O O O Hf O Hf O O O O Hf O O O O Hf O O O O O Hf O O Ca O O Ca O Li Li O Li O Li Li Li", "tags": "0001011010000111101011011110001101000101110000011001111010000110010101112222112111222211111122212211222211112211122221122121221111122111212222111111111111111", "positions_angstrom": [[9.705, 2.914, 5.496], [5.353, 4.503, 6.907], [2.316, 9.972, 6.02], [4.733, 4.45, 10.835], [0.91, 6.389, 7.836], [10.492, 6.822, 11.204], [6.247, 0.204, 11.513], [0.956, 6.766, 6.237], [10.29, 9.323, 13.687], [6.154, 0.969, 8.102], [7.594, 1.298, 5.934], [10.492, 2.656, 8.646], [0.578, 3.699, 7.551], [7.888, 8.589, 10.432], [3.548, 3.567, 9.99], [1.423, 6.907, 10.376], [2.031, 10.235, 10.664], [9.18, 1.547, 6.272], [5.374, 10.107, 10.254], [6.654, 5.392, 6.527], [0.246, 5.74, 12.374], [2.304, 10.239, 12.278], [1.204, 1.643, 9.024], [2.131, 1.215, 13.002], [5.197, 0.014, 14.87], [5.485, 1.511, 11.989], [6.994, 3.669, 10.965], [7.882, 5.614, 7.533], [3.874, 9.891, 6.557], [2.011, 6.292, 9.022], [10.087, 8.33, 11.492], [6.533, 6.276, 10.281], [5.508, 2.968, 6.39], [10.422, -0.135, 14.944], [10.183, 0.298, 5.923], [0.75, 9.684, 6.486], [4.953, 0.424, 5.854], [7.908, 7.109, 9.816], [9.308, 1.839, 7.871], [2.542, 2.79, 12.756], [9.966, 10.491, 10.142], [2.569, 3.046, 11.191], [0.666, 5.363, 5.414], [6.073, 1.426, 6.536], [3.725, 6.947, 6.719], [9.153, 5.271, 6.688], [5.13, 4.514, 8.528], [2.53, 4.71, 9.327], [10.478, 4.459, 13.38], [10.303, 4.247, 6.229], [4.221, 5.457, 6.262], [9.814, 3.141, 9.969], [0.929, 0.111, 9.481], [7.774, 0.496, 11.055], [6.298, 4.624, 9.806], [3.804, 10.355, 8.121], [1.425, 3.681, 13.551], [2.442, 7.147, 5.783], [4.506, 8.368, 6.482], [0.769, 9.697, 8.119], [0.193, 8.203, 6.02], [5.025, 9.444, 13.694], [6.284, 9.524, 12.638], [7.91, 7.113, 8.183], [4.909, 0.551, 9.071], [9.231, 10.154, 12.741], [7.689, 4.542, 8.754], [4.218, 2.106, 9.446], [3.37, 6.848, 8.316], [1.316, 9.29, 13.106], [9.198, 6.243, 10.364], [8.99, 9.659, 11.15], [0.98, 6.276, 21.946], [0.971, 2.274, 20.378], [0.979, 4.799, 20.562], [4.478, 1.022, 21.959], [6.895, 2.53, 14.091], [6.219, 1.555, 15.749], [2.729, 5.126, 22.378], [1.083, 8.172, 18.185], [2.696, 3.408, 18.637], [9.28, 3.533, 12.91], [6.227, 3.686, 20.852], [6.23, -0.126, 22.385], [0.976, 1.019, 21.958], [7.976, 10.053, 20.564], [6.022, 1.11, 17.913], [4.668, 2.763, 16.278], [1.461, 2.24, 16.395], [10.164, 4.986, 14.878], [5.714, 6.381, 15.285], [4.495, 2.469, 18.261], [7.978, 6.275, 21.949], [4.474, 7.523, 20.371], [0.978, 10.054, 20.557], [7.732, 4.769, 17.828], [2.726, 2.316, 22.333], [7.973, 2.276, 20.373], [7.589, 3.123, 16.627], [9.631, 10.151, 16.757], [6.23, 7.565, 22.326], [7.977, 1.024, 21.957], [4.479, 10.05, 20.57], [2.728, 3.684, 20.857], [9.829, 1.08, 18.244], [6.289, 3.537, 18.79], [3.283, 0.854, 18.317], [8.607, 8.459, 16.406], [6.227, 8.937, 20.854], [9.727, 8.94, 20.843], [5.781, 3.389, 12.686], [1.439, 1.586, 18.194], [5.967, 7.852, 16.637], [4.478, 6.27, 21.954], [2.721, 7.568, 22.324], [9.72, 2.32, 22.335], [7.973, 7.525, 20.364], [9.586, 6.697, 15.761], [9.179, 3.628, 18.669], [9.729, 5.13, 22.376], [4.477, 4.799, 20.563], [9.059, 6.296, 17.806], [9.728, 7.571, 22.314], [4.771, 7.224, 18.146], [4.474, 2.272, 20.373], [2.726, 8.936, 20.849], [0.856, 7.094, 16.619], [1.126, 9.983, 17.416], [9.609, 8.842, 18.702], [7.963, 0.661, 16.456], [7.762, 7.853, 18.165], [9.729, -0.124, 22.374], [6.228, 5.124, 22.377], [6.467, 6.204, 18.574], [4.965, 7.851, 14.034], [8.003, 1.914, 18.251], [2.723, -0.126, 22.377], [3.02, 8.305, 18.584], [7.977, 4.803, 20.561], [0.98, 7.525, 20.36], [6.225, 2.316, 22.328], [9.726, 3.688, 20.858], [7.563, 5.7, 15.793], [9.832, 7.864, 14.161], [5.02, 6.761, 11.963], [3.893, 3.218, 13.506], [4.288, 5.864, 16.583], [2.748, 3.975, 15.862], [3.764, 9.653, 12.647], [8.685, 1.709, 12.827], [8.899, 4.173, 11.07], [6.066, 8.834, 18.819], [8.277, 1.984, 9.798], [5.751, 5.326, 13.469], [4.77, 10.216, 18.457], [8.22, 3.828, 14.838], [1.427, 0.999, 15.013]]}, "run_times": ["melt and quench of 2 cells with the learned potential PET-MAD, 64 runs (157 atoms): 1,968 to 5,883 s each on 4 vCPUs (AMD EPYC, Intel Xeon).", "r²SCAN relaxation, 127 runs (157 atoms): 94 to 970 s each on 16 vCPUs (AMD EPYC, Intel Xeon).", "HSE06 single point, 4 runs (157 atoms): 369 to 795 s each on 16 vCPUs (AMD EPYC, Intel Xeon)."]}